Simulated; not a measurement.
{"formula": "GeP2", "space_group": "Pbam", "property": "lattice thermal conductivity", "of": {"temperature_K": 300}, "method": {"name": "the phonons' Boltzmann equation with three-phonon, four-phonon and isotope scattering, and wave-like tunnelling between branches, on forces from r²SCAN+rVV10", "program": "The DFT code, phono3py 4.13 and FourPhonon 1.3, with our own scripts for the force constants", "known_error": "In our test of r²SCAN+rVV10 near 300 K on 14 crystals of layers or chains, and none of molecules, it was typically a factor of 1.4 from the measured value, and mostly too high."}, "notes": ["The conductivity is a mean over directions, for the perfect lattice as it is at 0 K, whether or not that survives to this temperature.", "The force constants were fitted to the forces in 58 randomly displaced supercells, with Born charges found by perturbation theory with r²SCAN.", "Across weak bonds the value is the least sure: in three layered crystals, other random supercells moved it by 11 to 24%, and the ratio of the best direction to the worst by up to 37%.", "The strongest bonds set the cubic forces' share, which says little of a loosely held atom.", "The carriers' medians are weighted by the heat that each mode carries, and that of the free path needn't be the product of the other two. These medians follow whichever modes still carry the heat, so more scattering can raise them.", "The carriers' speed along a direction is only its part that way, and the figures that name no direction are of the mean.", "Branches are counted from the lowest at each wavevector.", "The phonons' mesh has 255 wavevectors, and a listed mode's share of the heat is that of all its equivalent wavevectors together. The modes nearest Γ also stand for the longer waves that the mesh misses, so their shares, and those of the lowest frequencies, depend on the mesh.", "The grains' walls are taken to scatter every phonon. The values by axis within one grain include tunnelling.", "An element's sites are numbered in the order in which the structure lists them.", "Wavevectors q are in the reciprocal axes of the conventional cell.", "The remaining notes are on the crystal's structure and ground state.", "The gap in r²SCAN+rVV10 is typically 20 to 30% too narrow, by our tests."], "caution": "The crystal's structure or ground state is in some doubt; see the notes after the results.", "values": {"conductivity_W_per_m_K": 22, "conductivity_by_axis_W_per_m_K": {"a": 8.1, "b": 2.6, "c": 55}, "isotopically_pure_conductivity_W_per_m_K": 25, "conductivity_in_100_nm_grains_W_per_m_K": 11, "conductivity_by_axis_within_one_100_nm_grain_W_per_m_K": {"a": 4.5, "b": 1.1, "c": 29}, "frequency_below_which_heat_is_carried_in_100_nm_grains_cm-1": {"50%": 97, "90%": 197}, "percent_of_heat_by_the_lowest_three_branches_in_100_nm_grains": 20, "lattice_thermal_diffusivity_mm2_per_s": 13, "isochoric_heat_capacity_MJ_per_m3_K": 1.69, "heat_carriers": {"median_free_path_nm": 87, "median_speed_km_per_s": 2.5, "median_lifetime_ps": 29, "percent_of_heat_capacity_that_carries_half_the_heat": 4.5}, "heat_carriers_along_the_best_direction": {"median_speed_km_per_s": 2.5, "median_lifetime_ps": 27, "percent_of_heat_capacity_that_carries_half_the_heat": 3.9}, "heat_carriers_along_the_worst_direction": {"median_speed_km_per_s": 0.92, "median_lifetime_ps": 47, "percent_of_heat_capacity_that_carries_half_the_heat": 0.35}, "frequency_below_which_heat_is_carried_cm-1": {"50%": 79, "90%": 165}, "percent_of_heat_by_frequency_cm-1": {"0 to 25": 8, "25 to 50": 19, "50 to 75": 19, "75 to 100": 15, "100 to 125": 13, "125 to 150": 12, "150 to 175": 6, "175 to 200": 3, "200 to 225": 3, "over 225": 3}, "percent_of_heat_by_branch": {"1": 10, "2": 11, "3": 7, "4": 7, "5": 8, "6": 4, "7 to 72": 54}, "modes_that_carry_the_most_heat": [{"branch": 5, "at": "q = (0, 1/3, 1/17)", "equivalent_wavevectors": 4, "frequency_cm-1": 41, "speed_km_per_s": 5.9, "lifetime_ps": 55, "percent_of_heat": 2.4}, {"branch": 5, "at": "q = (1/5, 1/3, 1/17)", "equivalent_wavevectors": 8, "frequency_cm-1": 49, "speed_km_per_s": 4.9, "lifetime_ps": 44, "percent_of_heat": 2.2}, {"branch": 4, "at": "q = (1/5, 0, 1/17)", "equivalent_wavevectors": 4, "frequency_cm-1": 46, "speed_km_per_s": 5.4, "lifetime_ps": 53, "percent_of_heat": 1.7}, {"branch": 2, "at": "q = (0, 0, 1/17)", "equivalent_wavevectors": 2, "frequency_cm-1": 20, "speed_km_per_s": 3.6, "lifetime_ps": 220, "percent_of_heat": 1.5}, {"branch": 3, "at": "q = (1/5, 0, 0)", "equivalent_wavevectors": 2, "frequency_cm-1": 22, "speed_km_per_s": 3.2, "lifetime_ps": 160, "percent_of_heat": 1.1}, {"branch": 2, "at": "q = (1/5, 0, 1/17)", "equivalent_wavevectors": 4, "frequency_cm-1": 21, "speed_km_per_s": 2.7, "lifetime_ps": 120, "percent_of_heat": 1.0}, {"branch": 6, "at": "q = (1/5, 1/3, 1/17)", "equivalent_wavevectors": 8, "frequency_cm-1": 52, "speed_km_per_s": 4.1, "lifetime_ps": 36, "percent_of_heat": 1.0}, {"branch": 4, "at": "q = (0, 0, 1/17)", "equivalent_wavevectors": 2, "frequency_cm-1": 40, "speed_km_per_s": 5.4, "lifetime_ps": 62, "percent_of_heat": 0.9}], "heat_capacity_weighted_anharmonic_linewidth_percent_of_frequency": 0.33, "cubic_forces_at_classical_thermal_displacements_percent_of_harmonic": 14, "four_phonon_percent_of_heat_carrying_phonons_scattering": 6, "tunnelling_percent_of_conductivity": 0}, "structure": {"cell": {"a": 10.056, "b": 14.477, "c": 3.504}, "sites": [["Ge", "4g", 0.0849, 0.1429, 0], ["Ge", "4h", 0.1978, 0.7686, 0.5], ["P", "4g", 0.1561, 0.2957, 0], ["P", "4g", 0.2242, 0.5486, 0], ["P", "4h", 0.0542, 0.8959, 0.5], ["P", "4h", 0.1123, 0.6121, 0.5]], "relaxed_in": "r²SCAN+rVV10", "starting_structure": "a guess, made by putting other elements into another crystal's structure, and relaxing or resizing it with learned potentials"}, "ground_state": {"method": "r²SCAN+rVV10", "program": "dft", "energy_above_hull_meV_per_atom": 3, "magnetic_order": "none"}, "notes_on_the_results": {"notes": ["The conductivity would be 10% higher without four-phonon scattering, and 18% lower in the relaxation-time approximation.", "Our own correction for the longest sound waves, which phono3py's mesh samples poorly, gives 6% of the conductivity.", "By the fitted force constants, the lowest optical mode at Γ is 28 cm⁻¹, moving the atoms mostly along c, with 56% of its kinetic energy on Ge (29% on Ge2 and 27% on Ge1) and 44% on P (12% on P1 and 11% on P3); and the lowest mode of the waves that double the cell, at q = (0, 1/2, 0), is 19 cm⁻¹, moving the atoms mostly along c, with 55% of its kinetic energy on Ge (28% on Ge2 and 27% on Ge1) and 45% on P (12% on P1 and 11% on P3). Under 40 cm⁻¹ the fit can be off by tens of cm⁻¹, and can hide a weak instability. A mode can be low because its atoms are heavy, so these shares needn't show which atom is held most loosely.", "A separate calculation of its harmonic spectrum, by frozen waves, found no imaginary mode at its own wavevectors.", "The remaining notes are on the crystal's structure and ground state.", "Learned potentials relaxed some other structures of this formula and put them higher, and DFT didn't calculate them, so one may still be lower."]}, "run_times": {"this_property": ["Drawing of randomly displaced supercells: 1 s on 4 vCPUs (AMD EPYC).", "r²SCAN+rVV10 single point, 62 runs: from 12 s (72 atoms, 5 k-points) to 58 s (120 atoms, 12 k-points) on 16 vCPUs (AMD EPYC), summing to 24 min.", "r²SCAN DFPT permittivity and Born charges with their ground state (24 atoms, 60 k-points, further k-points of its own for the field's response): 90 s on 16 vCPUs (AMD EPYC).", "phono3py and FourPhonon, phonon Boltzmann transport with three-phonon scattering and randomly sampled four-phonon processes, after a fit of force constants to given forces (24 atoms, 255 three-phonon q-points): 4.8 min on 16 vCPUs (AMD EPYC).", "Together these used 8.0 vCPU-hours."]}}